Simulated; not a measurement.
{"reaction": "Hf(SiMe3)(OMe)3 → Hf(OMe)3 + SiMe3", "what": "Loss of SiMe3 from trimethoxo(trimethylsilyl)hafnium as a radical, in the gas", "ligands": {"SiMe3": "trimethylsilyl", "OMe": "methoxo"}, "about": "Each species is calculated as one uncharged molecule in vacuum, in its lowest form found, whatever its form in a real solid, liquid or vapour. Molecules are chosen to fill series, and some have never been made.", "series": ["Loss of SiMe3 from M(SiMe3)(OMe)3 as a radical, in the gas", "Loss of X from Hf(OMe)3X as a radical, in the gas", "Loss of SiMe3 from Hf(SiMe3)Z3 as a radical, in the gas"], "method": {"program": "The DFT code, in Gaussian basis sets, with all electrons and scalar relativity (X2C).", "structures": "Shapes, conformers and spins were searched with the learned potential OrbMol-v2. The lowest few of each spin were then relaxed in PBE0-D3(BJ), which also gave the harmonic vibrations. That used x2c-TZVPPall on C and H, and the energies' basis on other atoms.", "energies": "Single points on those structures, each with a search for lower electronic states, in x2c-TZVPPall (quadruple zeta from K on) with added diffuse functions, and with no counterpoise correction. Open shells are unrestricted, and so is a singlet where that lowers it. Each species has the spin that is lowest in ωB97M-V, which is the main method. ωB97M(2) is a double hybrid. Its second-order term can fail badly for a partly filled d shell, above all in the first row.", "CCSD(T)": "On restricted Hartree–Fock orbitals, in x2c-TZVPPall, plus MP2's change on going to x2c-QZVPPall with added diffuse functions. Hf to Hg instead have cc-pwCVTZ-PP and cc-pwCVQZ-PP, with core potentials. The valence is correlated, with any shells just under it, and the rest is frozen. It isn't extrapolated to a complete basis.", "thermal_terms": "An ideal gas at 1 bar, of rigid rotors with PBE0-D3(BJ)'s unscaled harmonic vibrations. The entropy of modes under about 100 cm⁻¹ is damped by Grimme's formula. Only one conformer counts, so entropies and free energies of floppy molecules are rough. All the methods share these terms, and the spin–orbit shift.", "charges_and_bond_orders": "Intrinsic charges and spin populations come from the DFT code's own form of intrinsic atomic orbitals, and bond orders are Wiberg–Mayer indices in similar orbitals.", "spin_orbit_coupling": "Its shift is that of self-consistent two-component PBE0, in a triple-zeta basis with spin–orbit core potentials on heavy atoms. A light degenerate radical has its first-order lowering instead, and a free F, Cl or Br atom has its hydride's shift plus that lowering (an atom's from the DFT code's built-in PBE atom)."}, "check_against_measurements": "This reaction counts as unchecked, as the check had too few cases like it. On 30 measured transition metals' bond enthalpies (nearly all to F, Cl or methyl, and none of them to Zr or Hf), ωB97M-V is off by a mean of 18 kJ/mol (4.8%), and passes the marks that were set beforehand.", "check_of_the_search": "Of 139 random reactions that were searched again, with 2.5 times the effort and other random starts, 0 of 263 species and 2 of 32 saddles came out over 4 kJ/mol lower. The largest fall in a barrier was 41 kJ/mol (13%). The reaction enthalpies moved by a mean of 0.1 kJ/mol (0.04%). That leaves out 1 whose repeat hadn't ended.", "products_less_reactants": {"enthalpy_at_298_K_kJ_per_mol": {"ωB97M-V": 270.6, "PBE0-D3(BJ)": 254.7, "r²SCAN-D4": 241.6, "ωB97M(2)": 266.5, "CCSD(T)": 266.8}, "agreement": "The 5 values agree on its sign. They span 29 kJ/mol, or 11% of ωB97M-V's.", "its_parts_kJ_per_mol": {"ωB97M-V electronic energy": 275.9, "spin–orbit shift": 0.3, "PBE0-D3(BJ) zero-point energy": -4.5, "heating to 298 K": -1.2}, "PBE0-D3(BJ)_entropy_at_298_K_J_per_mol_K": 180, "ωB97M-V_Gibbs_energy_at_1_bar_kJ_per_mol": {"298 K": 217, "500 K": 178, "700 K": 139}, "D3(BJ)_dispersion's_part_of_PBE0's_value_kJ_per_mol": 15.3}, "the_broken_bond_in_PBE0-D3(BJ)": {"ligand": "SiMe3", "distances_Å": {"Hf–Si": 2.746}, "bond_order": 0.82, "relaxed_force_constant_N_per_m": 107, "ligand's_intrinsic_charge_e": -0.28, "ligand's_Bader_charge_e": -0.41, "electronic_energy_to_part_the_unrelaxed_fragments_kJ_per_mol": 272, "their_relaxation_afterwards_kJ_per_mol": {"the rest": -8, "the ligand": -5}}, "ceilings_on_the_rate": {"method": "A rough ceiling, as no path was searched: the equilibrium constant, times the rate at which the two products would rejoin if every collision of hard spheres 5 Å across did so, and at most kT/h. A barrier to rejoining, a change of spin or the need to line up makes the real rate lower, perhaps by powers of ten. It's the forward rate alone, in the high-pressure limit, so a small molecule at a reactor's pressure can be far slower, and a surface far faster. The rates aren't checked against measurements, and an error of 10 kJ/mol changes one 8-fold at 300 °C. The methods share their entropies, whose error can be tenfold too, and isn't in the spread.", "200 °C": {"log10_of_the_rate_per_s": {"ωB97M-V": -10.5, "PBE0-D3(BJ)": -8.7, "r²SCAN-D4": -7.3, "ωB97M(2)": -10.0, "CCSD(T)": -10.1}, "spread_across_methods_in_powers_of_ten": 3.2, "in_ωB97M-V": {"set_by": "the products' parting", "ΔH_kJ_per_mol": 268, "log10_of_the_prefactor_of_exp(−ΔH/RT)_per_s": 19.1}}, "300 °C": {"log10_of_the_rate_per_s": {"ωB97M-V": -5.2, "PBE0-D3(BJ)": -3.8, "r²SCAN-D4": -2.6, "ωB97M(2)": -4.9, "CCSD(T)": -4.9}, "spread_across_methods_in_powers_of_ten": 2.6, "in_ωB97M-V": {"set_by": "the products' parting", "ΔH_kJ_per_mol": 266, "log10_of_the_prefactor_of_exp(−ΔH/RT)_per_s": 19.0}}, "400 °C": {"log10_of_the_rate_per_s": {"ωB97M-V": -1.5, "PBE0-D3(BJ)": -0.3, "r²SCAN-D4": 0.7, "ωB97M(2)": -1.2, "CCSD(T)": -1.2}, "spread_across_methods_in_powers_of_ten": 2.2, "in_ωB97M-V": {"set_by": "the products' parting", "ΔH_kJ_per_mol": 265, "log10_of_the_prefactor_of_exp(−ΔH/RT)_per_s": 19.0}}}, "species": [{"species": "Hf(SiMe3)(OMe)3", "name": "trimethoxo(trimethylsilyl)hafnium", "formula": "C6H18HfO3Si", "spin": "singlet", "starts_relaxed": {"by the learned potential": 32, "by DFT, until clearly higher": 3}, "in_PBE0-D3(BJ)": {"bonds_to_the_centre": [{"ligand": "SiMe3", "count": 1, "distances_Å": {"Hf–Si": 2.746}, "bond_order": 0.82, "relaxed_force_constant_N_per_m": 107, "ligand's_intrinsic_charge_e": -0.28}, {"ligand": "OMe", "count": 3, "distances_Å": {"Hf–O": 1.906}, "bond_order": 1.02, "relaxed_force_constant_N_per_m": 413, "ligand's_intrinsic_charge_e": -0.35}], "angles_degrees": {"O–Hf–O": [115], "O–Hf–Si": [103]}, "centre's_charge_e": {"intrinsic": 1.35, "Bader": 2.38}, "dipole_moment_D": 2.73, "highest_filled_level_eV": -5.89, "orbital_gap_eV": 5.51, "zero_point_energy_kJ_per_mol": 616.5, "entropy_at_298_K_J_per_mol_K": 640, "strongest_harmonic_infrared_bands_[cm⁻¹,km/mol]": [[860, 194], [1221, 1241], [1265, 166], [3012, 350], [3081, 190]], "atoms_Å": "Hf 0.000 0.000 0.000; C -3.637 -0.167 1.319; Si -2.102 -1.272 1.226; C -1.690 -1.787 3.001; C -2.615 -2.845 0.305; H -4.463 -0.694 1.808; H -3.974 0.131 0.323; H -3.435 0.743 1.887; H -2.545 -2.288 3.465; H -1.433 -0.923 3.618; H -0.842 -2.476 3.026; H -2.922 -2.621 -0.719; H -1.794 -3.564 0.254; H -3.455 -3.331 0.810; C -0.817 0.116 -3.185; O -0.540 0.068 -1.826; H -0.712 1.136 -3.568; H -1.841 -0.217 -3.375; H -0.137 -0.534 -3.745; C 0.153 2.963 1.422; O 0.059 1.688 0.882; H -0.544 3.073 2.258; H -0.089 3.723 0.673; H 1.165 3.154 1.793; C 2.629 -1.883 0.607; O 1.478 -1.148 0.361; H 3.161 -2.096 -0.325; H 3.305 -1.338 1.273; H 2.377 -2.836 1.082"}}, {"species": "Hf(OMe)3", "name": "trimethoxohafnium", "formula": "C3H9HfO3", "spin": "doublet", "⟨S²⟩_in_ωB97M-V": 0.751, "starts_relaxed": {"by the learned potential": 32, "by DFT, until clearly higher": 1}, "in_PBE0-D3(BJ)": {"bonds_to_the_centre": [{"ligand": "OMe", "count": 3, "distances_Å": {"Hf–O": 1.909}, "bond_order": 1.01, "relaxed_force_constant_N_per_m": 411, "ligand's_intrinsic_charge_e": -0.38}], "angles_degrees": {"O–Hf–O": [120]}, "centre's_charge_e": {"intrinsic": 1.15, "Bader": 2.07}, "centre's_intrinsic_spin_population": 1.04, "dipole_moment_D": 0.01, "highest_filled_level_eV": -4.47, "orbital_gap_eV": 3.16, "zero_point_energy_kJ_per_mol": 324.6, "entropy_at_298_K_J_per_mol_K": 483, "strongest_harmonic_infrared_bands_[cm⁻¹,km/mol]": [[174, 31], [493, 152], [1222, 1393], [3010, 346], [3079, 203]], "atoms_Å": "Hf 0.000 0.000 0.000; C -3.050 -1.047 0.682; O -1.767 -0.606 0.394; H -3.733 -0.807 -0.138; H -3.430 -0.573 1.593; H -3.061 -2.131 0.830; C 1.439 -0.848 -2.841; O 0.834 -0.495 -1.644; H 0.697 -1.205 -3.563; H 2.171 -1.646 -2.682; H 1.959 0.009 -3.280; C 1.607 1.897 2.164; O 0.934 1.097 1.252; H 0.916 2.586 2.661; H 2.382 2.488 1.666; H 2.087 1.282 2.932"}}, {"species": "SiMe3", "name": "trimethylsilyl radical", "formula": "C3H9Si", "smiles": "C[Si](C)C", "spin": "doublet", "⟨S²⟩_in_ωB97M-V": 0.751}], "run_times": ["search over shapes, conformers and spins, with the learned potential OrbMol-v2, 3 runs (13 to 29 atoms): 19 to 234 s each on 4 vCPUs (AMD EPYC).", "PBE0-D3(BJ) relaxations and vibrations, in the DFT code (29 atoms): 689 s on 16 vCPUs (AMD EPYC).", "single points in four functionals, with PBE0's charges and bond orders, in the DFT code (29 atoms): 205 s on 16 vCPUs (AMD EPYC).", "PBE0-D3(BJ) relaxations and vibrations, in the DFT code (16 atoms): 288 s on 8 vCPUs (AMD EPYC).", "single points in four functionals, with PBE0's charges and bond orders, in the DFT code (16 atoms): 140 s on 8 vCPUs (AMD EPYC).", "PBE0-D3(BJ) relaxations and vibrations, in the DFT code (13 atoms): 36 s on 4 vCPUs (AMD EPYC).", "single points in four functionals, with PBE0's charges and bond orders, in the DFT code (13 atoms): 38 s on 4 vCPUs (AMD EPYC).", "PBE0 single points without and with spin–orbit coupling, in the DFT code, 2 runs (16 to 29 atoms): 41 to 48 s each on 8 vCPUs (AMD EPYC).", "CCSD(T) in a triple-zeta basis, and MP2 in a quadruple-zeta one, in the DFT code (29 atoms): 42 s on one H200.", "CCSD(T) in a triple-zeta basis, and MP2 in a quadruple-zeta one, in the DFT code, in which at least one calculation stopped for want of memory (16 atoms): 110 s on 16 vCPUs (AMD EPYC).", "CCSD(T) in a triple-zeta basis, and MP2 in a quadruple-zeta one, in the DFT code (16 atoms): 1,003 s on 32 vCPUs (AMD EPYC).", "PBE0 single points without and with spin–orbit coupling, in the DFT code (13 atoms): 22 s on 4 vCPUs (AMD EPYC).", "CCSD(T) in a triple-zeta basis, and MP2 in a quadruple-zeta one, in the DFT code (13 atoms): 49 s on 16 vCPUs (AMD EPYC).", "PBE0-D3(BJ) single points of the two unrelaxed fragments, in the DFT code (16 atoms): 19 s on 8 vCPUs (AMD EPYC)."]}